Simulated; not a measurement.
{"formula": "Nb2SnC", "space_group": "P6_3/mmc", "property": "a first look at the mean thermal expansion and, from orthorhombic up, each axis's", "method": {"name": "quasi-harmonic phonons in a learned potential, starting from the crystal as relaxed in r²SCAN", "program": "the learned potential PET-MAD", "settings": {"potential": "PET-MAD"}, "run_in": "PET-MAD", "by_quantity": ["bulk modulus: PET-MAD, Reuss's bound at 300 K, on a structure that the potential relaxed and DFT didn't", "Grüneisen parameter: PET-MAD, quasi-harmonic to first order, on a structure that the potential relaxed and DFT didn't, at 300 K", "heat capacity: PET-MAD, quasi-harmonic to first order, at constant pressure, on a structure that the potential relaxed and DFT didn't, at 300 K", "linear thermal expansion: PET-MAD, quasi-harmonic to first order, on a structure that the potential relaxed and DFT didn't, at 300 K; a mean over directions", "mean linear thermal expansion: PET-MAD, quasi-harmonic to first order, on a structure that the potential relaxed and DFT didn't; a mean over directions"], "in_general": "The potential, not DFT, relaxes the crystal, whose phonons are calculated with it pulled and pushed. Grüneisen's relation gives the expansion, at the volume of 0 K. A potential's phonons can change erratically with strain. Which axis expands most is often wrong. The potential gives the forces and stresses. Our own scripts relax the crystal and take its compliance and force constants by finite differences, phonopy interpolates those, and the scripts sum over the modes.", "caveats": ["This first-order formula was chosen here over the full quasi-harmonic one because it matched measured expansions better, and this crystal may have been among those compared."]}, "notes": ["Thermal expansion, quasi-harmonic to first order, in the learned potential PET-MAD, which learned r²SCAN. The potential itself relaxed the crystal, to 15.98 Å³ per atom, and every value here is for that structure, which DFT didn't relax. The phonons are on a dense mesh, with the crystal pulled and pushed a little. The axes are those of its cell in P6_3/mmc, with a = 3.27 and c = 13.79 Å. The values along them are very unsure: the length of our pulls alone can part two equivalent directions by 10 × 10⁻⁶/K, as it did when hcp Zr was treated as orthorhombic. It leaves out electrons, spins, defects, melting and other changes of phase, and any anharmonicity beyond the modes' shift with strain."], "values": {"mean_linear_thermal_expansion_at_300_K_by_a_learned_potential_in_10⁻⁶/K": 6.9, "mean_linear_thermal_expansion_from_300_to_1000_K_by_a_learned_potential_in_10⁻⁶/K": 7.2, "mean_Grüneisen_parameter_at_300_K_by_a_learned_potential": 1.13, "thermal_pressure_coefficient_at_300_K_by_a_learned_potential_in_MPa/K": 2.55, "Reuss_bulk_modulus_at_300_K_by_a_learned_potential_in_GPa": "121.9 (and 123.5 at 0 K without vibrations)", "heat_capacity_at_constant_pressure_at_300_K_by_a_learned_potential_in_J/(K·mol_of_atoms)": 21.9, "thermal_expansion_along_a_at_300_K_by_a_learned_potential_in_10⁻⁶/K": 7.4, "thermal_expansion_along_b_at_300_K_by_a_learned_potential_in_10⁻⁶/K": 7.4, "thermal_expansion_along_c_at_300_K_by_a_learned_potential_in_10⁻⁶/K": 6.0}, "structure": {"cell": {"a": 3.265, "c": 13.789}, "sites": [["Nb", "4f", "1/3", "2/3", 0.5824], ["Sn", "2c", "1/3", "2/3", 0.25], ["C", "2a", 0, 0, 0]], "relaxed_in": "r²SCAN", "starting_structure": "a calculated one from the Materials Project"}, "notes_on_the_results": {"notes": ["At 300 K the mean linear coefficient is 6.9 × 10⁻⁶/K: 7.4 across c and 6.0 along c. The mean coefficient is 5.0 at 100 K, 6.5 at 200 K, 7.1 at 400 K, 7.2 at 500 K, 7.3 at 700 K, 7.3 at 1000 K and 7.3 at 1300 K, and averages 7.2 from 300 to 1000 K. The modes and the stiffness are kept as at 0 K, so a real crystal's coefficient usually rises further when hot.", "At 300 K the coefficient is the mean Grüneisen parameter, 1.13, times the heat capacity, 2.26 J/(K cm³), over three times the bulk modulus, 122.9 GPa by Reuss's bound, all at the volume that zero-point motion gives at 0 K. The first two multiply to the thermal pressure coefficient, by which the pressure rises at fixed volume: 2.55 MPa/K.", "The lowest third of the modes, at 102 cm⁻¹ on average and with 56% of their kinetic energy on Sn, have a Grüneisen parameter of 1.49, and add 3.4 × 10⁻⁶/K to the mean coefficient. For the middle third (161 cm⁻¹, 79% on Nb) those are 1.21 and 2.7, and for the highest (445 cm⁻¹, 70% on C) 0.51 and 0.8.", "If the cell were held, the thermal pressure would grow by 2.51 across c and 2.73 along c, in MPa/K. The compliances that turn that into strain, at the volume of 0 K, are S₁₁ + S₁₂ = 6.58, S₁₃ = −3.34 and S₃₃ = 8.35 per TPa.", "Zero-point motion changes the static crystal's volume by +0.25%, and warming to 300 K by a further +0.45%. That takes the bulk modulus from the static crystal's 123.5 GPa to 121.9. The heat capacity at 300 K is 21.8 J/(K·mol of atoms) at constant volume, and 21.9 at constant pressure."], "on_the_method": {"caveats": ["The phonons are on a dense mesh, with the crystal pulled and pushed a little. The axes are those of its cell in P6_3/mmc, with a = 3.27 and c = 13.79 Å. The values along them are very unsure: the length of our pulls alone can part two equivalent directions by 10 × 10⁻⁶/K, as it did when hcp Zr was treated as orthorhombic. It leaves out electrons, spins, defects, melting and other changes of phase, and any anharmonicity beyond the modes' shift with strain."]}}, "run_times": {"this_calculation": ["The learned potential PET-MAD, relaxation (8 atoms): 14 s on 4 vCPUs (AMD EPYC).", "The learned potential PET-MAD, relaxation, and quasi-harmonic phonons in supercells (8-atom unit cell): 2.9 min on 4 vCPUs (AMD EPYC).", "Together these used 12 vCPU-minutes."]}}